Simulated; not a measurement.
{"formula": "Bi12VO20", "space_group": "I23", "property": "electric field gradients and quadrupole couplings", "method": {"name": "r²SCAN+U (U = 1 eV on V)", "program": "dft", "known_error": "In our tests on 74 crystals, none a known magnet or with a U, 83 quadrupole couplings lay typically 10% from the measured ones, but small ones can be far off, and in four salts with nearly degenerate d orbitals Fe's Mössbauer splittings were mostly 1.6 to 3 times too large."}, "notes": ["The gradients are for atoms at rest. Vzz is the tensor's principal value of largest size. A coupling is the size of eQVzz/h, for the isotope's tabulated quadrupole moment Q (Stone, IAEA, INDC(NDS)-0833, 2021, and for Bi arXiv:2503.19488). A site's number counts its element's sites in the structure's order. The gradients are calculated with harder PAW data than usual, which can change the gradients at elements other than Bi by about a tenth.", "Spin–orbit coupling is left out, which can move the gradients at and beside Bi. In our tests it moved some heavy elements' by next to nothing, and Bi's in Bi₂Se₃ by over half."], "caution": "Some of these results are doubtful; see the notes after them.", "values": {"sites": {"Bi": {"Vzz_1e21_V_per_m2": -57.7, "asymmetry": 0.28, "Vzz_axis": "at 26° to its shortest bond (to O)", "isotope": "209Bi", "quadrupole_coupling_size_MHz": 589, "highest_NQR_line_MHz": 97.5}, "V": {"Vzz_1e21_V_per_m2": 0.0}, "O1": {"Vzz_1e21_V_per_m2": 0.82, "asymmetry": 0.0, "isotope": "17O", "quadrupole_coupling_size_MHz": 0.506, "highest_NQR_line_MHz": 0.152}, "O2": {"Vzz_1e21_V_per_m2": -6.37, "asymmetry": 0.0, "isotope": "17O", "quadrupole_coupling_size_MHz": 3.94, "highest_NQR_line_MHz": 1.18}, "O3": {"Vzz_1e21_V_per_m2": 5.73, "asymmetry": 0.89, "isotope": "17O", "quadrupole_coupling_size_MHz": 3.55, "highest_NQR_line_MHz": 0.954}}}, "structure": {"cell": {"a": 10.256}, "sites": [["Bi", "24f", 0.0222, 0.1765, 0.6764], ["V", "2a", 0, 0, 0], ["O", "8c", 0.0971, 0.0971, 0.0971], ["O", "8c", 0.3022, 0.3022, 0.3022], ["O", "24f", 0.0091, 0.3667, 0.2524]], "relaxed_in": "r²SCAN+U (U = 1 eV on V)", "starting_structure": "a guess, made by putting other elements into another crystal's structure, and relaxing or resizing it with learned potentials"}, "ground_state": {"method": "r²SCAN+U", "program": "dft", "energy_above_hull_meV_per_atom": 15, "magnetic_order": "none"}, "notes_on_the_results": {"notes": ["By Löwdin's projections, Bi's p orbital along the axis of Vzz holds 0.71 electrons, and the two across it 0.53 each on average. These counts move charge from anions to cations, so they compare only between sites with like neighbours, and to about 0.03 electron. In our tests an imbalance of under 0.2 electron followed the gradient poorly.", "At O1, O2 and O3, a coarser mesh of k-points may change the gradient by up to a quarter, or by 0.04 × 10²¹ V/m² where it is small.", "Where the asymmetry is near 1, Vzz's sign and axis say little.", "The remaining notes are on the crystal's structure and ground state.", "Another structure of this formula, one built by analogy with a form of Bi₁₂ZnO₂₀, in space group I222, which starts out like the crystal and relaxes to a lower minimum, lies 7 meV per atom below the crystal.", "The ground state's Fermi level lies about 0.3 eV above a gap of about 2.9 eV, with 1 electron between them for every 33 atoms. A functional without exact exchange, or a high symmetry, can spread out a carrier that the real crystal traps.", "The crystal comes out as a metal with its U, which suits insulators: a U favours moments, and an order of charges or orbitals that would open a gap can be missed.", "Spin–orbit coupling takes the ground state's density of states at the Fermi level from 0.22 to 0.16 per eV per atom."]}, "run_times": {"this_property": ["r²SCAN+U single point with electric field gradients, 2 runs (33 atoms, 800 eV cutoff): 36 s (5×5×5 k-mesh) and 75 s (6×6×6 k-mesh) on 16 vCPUs (AMD EPYC).", "r²SCAN+U single point (33 atoms, 6×6×6 k-mesh): 25 s on 16 vCPUs (AMD EPYC).", "Together these used 36 vCPU-minutes."]}}